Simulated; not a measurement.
{"formula": "C26H34N4O6S2", "space_group": "P-1", "property": "relaxed structure and formation energy", "method": {"name": "r²SCAN+rVV10", "program": "dft", "known_error": "On molecular and organic crystals with hydrogen in our tests, none with a Hubbard U, it put 14 formation energies 0.1 eV per atom below their measured enthalpies, and made volumes 5% too small, on average. Its competing phases and elements may have used any of our builds. Put on one zero, their energies agreed within 0.13 meV per atom in nine of ten, but about one magnetic run in fifty ended in another state."}, "notes": ["The hull is built from a list of measured and predicted phases of these elements, in the same method. Most of those were relaxed by a learned potential and then loosely by DFT, which in a few left the potential's cell as it was.", "The formation energy leaves out zero-point energy, which matters with so much hydrogen, and in our tests those of compounds rich in N–H bonds lay 0.06 to 0.19 eV per atom below their measured enthalpies.", "The cohesive energy is relative to free atoms, and not to free molecules.", "An organic compound can lie far above the hull and still keep, since its bonds change only over high barriers.", "The groups are judged by their atoms' distances, and leave out bonds to metals.", "A label such as C1 counts that element's sites, in the structure's order.", "The formation energy is relative to graphite, H₂ molecules, O₂ molecules, N₂ molecules and orthorhombic S₈.", "Our list of phases has no other structure of this formula, so none was compared.", "In a crystal of molecules, the gap in r²SCAN+rVV10 was typically 35 to 45% narrower than by G₀W₀ in our tests."], "values": {"formation_energy_eV_per_atom": -0.255, "energy_above_hull_meV_per_atom": 153, "cohesive_energy_eV_per_atom": 4.73, "band_gap_eV": 3.49, "gap_is_direct": true, "least_direct_gap_eV": 3.49, "density_g_per_cm3": 1.43, "volume_Å3_per_atom": 9.07, "magnetic_order": "none", "covalent_groups_of_non_metals_per_formula_unit": {"C8H8N2OS": 2, "C10H18O4": 1}, "dimensions_of_bonding": 0, "is_polar": false, "nearest_neighbours_Å": {"H–N": 1.01, "H–O": 1.04, "C–H": 1.08, "C–O": 1.23, "C–N": 1.31, "C–C": 1.38, "C–S": 1.74}, "neighbours": {"C1": "1 N at 1.38 Å and 2 C at 1.39 and 1.41 Å", "C2": "2 O at 1.23 and 1.31 Å (123° apart) and 1 C at 1.50 Å", "C3, C10 and C12": "1 H at 1.08 Å and 2 C at 1.38 to 1.40 Å (C–C–C 118 to 120°)", "C4, C5, C6 and C7": "2 H at 1.10 Å (106 to 107° apart) and 2 C at 1.50 to 1.52 Å (C–C–C 112 to 114°)", "C8": "2 C at 1.38 and 1.41 Å (122° apart) and 1 S at 1.74 Å", "C9": "1 O at 1.37 Å and 2 C at 1.40 Å", "C11": "2 N at 1.31 and 1.33 Å (124° apart) and 1 S at 1.76 Å", "C13": "3 H at 1.09 Å and 1 O at 1.42 Å", "H1": "1 O at 1.04 Å, facing 1 N at 1.61 Å (O–H···N 174°)", "H2, H3, H4, H5, H6, H7, H8, H9, H10, H11, H13, H15, H16 and H17": "1 C at 1.08 to 1.10 Å", "H12 and H14": "1 N at 1.01 to 1.02 Å, facing 1 O at 1.81 to 1.99 Å (N–H···O 136 to 168°)", "O1": "1 H at 1.04 Å and 1 C at 1.31 Å", "O2": "1 C at 1.23 Å", "O3": "2 C at 1.37 and 1.42 Å (117° apart)", "N1": "2 C at 1.31 and 1.38 Å (111° apart)", "N2": "2 H at 1.01 and 1.02 Å (119° apart) and 1 C at 1.33 Å", "S": "2 C at 1.74 and 1.76 Å (89° apart)"}, "lowest_mixture_of_other_formulas": [{"formula": "C", "share_of_atoms": 0.34}, {"formula": "(NH4)2S", "space_group": "Fm-3m", "share_of_atoms": 0.306, "formation_energy_eV_per_atom": -0.377, "structure_is_from": "OQMD"}, {"formula": "H2O", "space_group": "R-3", "share_of_atoms": 0.25, "formation_energy_eV_per_atom": -1.067, "structure_is_from": "the Materials Project"}, {"formula": "CH4", "space_group": "I-43m", "share_of_atoms": 0.104, "formation_energy_eV_per_atom": -0.258, "structure_is_from": "the Materials Project"}], "energy_above_that_mixture_meV_per_atom": 153}, "structure": {"cell": {"a": 7.159, "b": 10.482, "c": 10.336, "alpha": 108.04, "beta": 103.17, "gamma": 108.34}, "sites": [["C", "2i", 0.0066, 0.0329, 0.3527], ["C", "2i", 0.0127, 0.4314, 0.8186], ["C", "2i", 0.0603, 0.7462, 0.5645], ["C", "2i", 0.052, 0.6959, 0.9006], ["C", "2i", 0.0639, 0.954, 0.998], ["C", "2i", 0.0703, 0.2088, 0.099], ["C", "2i", 0.0868, 0.4658, 0.1985], ["C", "2i", 0.1311, 0.8958, 0.6443], ["C", "2i", 0.1548, 0.3352, 0.5172], ["C", "2i", 0.2205, 0.1164, 0.4341], ["C", "2i", 0.2943, 0.1627, 0.7945], ["C", "2i", 0.2946, 0.2673, 0.5169], ["C", "2i", 0.4252, 0.568, 0.6911], ["H", "2i", 0.0269, 0.7737, 0.2597], ["H", "2i", 0.1192, 0.7076, 0.0122], ["H", "2i", 0.1331, 0.484, 0.3137], ["H", "2i", 0.1428, 0.2221, 0.2105], ["H", "2i", 0.1404, 0.9675, 0.1091], ["H", "2i", 0.1641, 0.6903, 0.5604], ["H", "2i", 0.1851, 0.7356, 0.8662], ["H", "2i", 0.1914, 0.9957, 0.9596], ["H", "2i", 0.1997, 0.2486, 0.0614], ["H", "2i", 0.2334, 0.5024, 0.1773], ["H", "2i", 0.3288, 0.0636, 0.4347], ["H", "2i", 0.3553, 0.374, 0.9045], ["H", "2i", 0.4608, 0.3299, 0.5824], ["H", "2i", 0.4226, 0.6643, 0.0572], ["H", "2i", 0.439, 0.6798, 0.7439], ["H", "2i", 0.4655, 0.5271, 0.774], ["H", "2i", 0.4666, 0.4302, 0.3685], ["O", "2i", 0.1078, 0.7079, 0.2665], ["O", "2i", 0.1909, 0.4749, 0.9073], ["O", "2i", 0.212, 0.4819, 0.5957], ["N", "2i", 0.0899, 0.117, 0.7334], ["N", "2i", 0.4256, 0.3031, 0.8807], ["S", "2i", 0.3891, 0.0247, 0.7514]], "relaxed_in": "r²SCAN+rVV10", "before_relaxation": {"source": "a measured one from the Crystallography Open Database", "space_group": "P-1", "cell": {"a": 7.283, "b": 10.528, "c": 10.592, "alpha": 108.7, "beta": 103.44, "gamma": 107.81}, "sites": [["C", "2i", 0.0066, 0.0336, 0.3543], ["C", "2i", 0.0217, 0.4356, 0.8213], ["C", "2i", 0.0506, 0.7438, 0.5647], ["C", "2i", 0.0549, 0.6977, 0.904], ["C", "2i", 0.0638, 0.9548, 0.9991], ["C", "2i", 0.0658, 0.2077, 0.097], ["C", "2i", 0.0785, 0.4632, 0.1933], ["C", "2i", 0.1254, 0.8933, 0.6433], ["C", "2i", 0.1587, 0.334, 0.5146], ["C", "2i", 0.2156, 0.1135, 0.434], ["C", "2i", 0.2906, 0.1586, 0.792], ["C", "2i", 0.2913, 0.2635, 0.5146], ["C", "2i", 0.4274, 0.5666, 0.6866], ["H", "2i", 0.0347, 0.7555, 0.2512], ["H", "2i", 0.1139, 0.7087, 0.003], ["H", "2i", 0.118, 0.4753, 0.2938], ["H", "2i", 0.1257, 0.22, 0.1964], ["H", "2i", 0.1289, 0.9673, 0.0979], ["H", "2i", 0.1411, 0.6952, 0.5651], ["H", "2i", 0.1715, 0.7329, 0.8732], ["H", "2i", 0.1761, 0.9922, 0.9654], ["H", "2i", 0.1821, 0.2433, 0.066], ["H", "2i", 0.2074, 0.4928, 0.1733], ["H", "2i", 0.3072, 0.0657, 0.4335], ["H", "2i", 0.3771, 0.3668, 0.8999], ["H", "2i", 0.4351, 0.3186, 0.5704], ["H", "2i", 0.4442, 0.6808, 0.0831], ["H", "2i", 0.4502, 0.6698, 0.734], ["H", "2i", 0.4558, 0.5287, 0.7588], ["H", "2i", 0.4796, 0.4404, 0.3664], ["O", "2i", 0.0983, 0.7034, 0.2636], ["O", "2i", 0.197, 0.478, 0.9046], ["O", "2i", 0.2191, 0.4825, 0.5905], ["N", "2i", 0.0918, 0.1171, 0.7323], ["N", "2i", 0.4228, 0.2972, 0.8795], ["S", "2i", 0.379, 0.0187, 0.7498]]}}, "measured": ["Measured at 173 K: a = 7.283 Å, b = 10.528 Å, c = 10.592 Å, α = 108.70°, β = 103.44° and γ = 107.81° (Sun et al., Crystal Growth & Design, 2011; COD 4501099). The relaxed volume is 4.2% smaller. In the measured cell, the relaxed fractional coordinates put every atom but H within 0.09 Å of its measured place, and every H within 0.26 Å. A measured place of H is often rough, above all where it was found with X-rays, which hardly see H and put it too near the atom that it is bonded to."], "notes_on_the_results": {"notes": ["DFT reaches this structure both by itself and after a learned potential has taken the relaxation's first steps. No distortion of lower symmetry was looked for, except any that an order of spins or orbitals brings, so the crystal may be unstable against one.", "The strongest bonds, judged by their lengths, form separate C₁₀H₁₈O₄ and C₈H₈ON₂S groups, and the shortest contact between those is H–N at 1.61 Å. Between atoms other than H it is O–N at 2.65 Å.", "No moments survive from a start with parallel spins.", "The band gap is direct, at the zone-boundary point k = (−0.5, 0.5, 0.5). The valence bands are as high at the zone-boundary point k = (0, 0, 0.5), to within 0.01 eV. Here k is in the reciprocal axes of the conventional cell."]}, "run_times": {"relaxation_and_ground_state": ["The learned potential PET-MAD, first guess at the structure, which DFT may not use (72 atoms): 44 s on 4 vCPUs (Intel Xeon).", "r²SCAN+rVV10 single point, 2 runs (72 atoms, spin-polarised): 20 s (12 k-points) and 29 s (18 k-points) on 16 vCPUs (Intel Xeon).", "r²SCAN+rVV10 relaxation, 4 runs (72 atoms): from 17 s (16 k-points, 2 steps) to 35 s (12 k-points, 17 steps) on 16 vCPUs, summing to 99 s.", "r²SCAN+rVV10 single point with band energies, 2 runs (72 atoms, 16 k-points): 24 s (bands at 78 k-points) and 25 s (bands at 45 k-points) on 16 vCPUs (Intel Xeon).", "Together these used 55 vCPU-minutes."]}}